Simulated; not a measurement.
{"formula": "C16H20Cu2MgN2O22", "space_group": "P-1", "property": "band gap and magnetic moments under pressure", "method": {"name": "r²SCAN+rVV10, from cells of slightly less and more volume with the shape and atoms relaxed, at 0 K", "program": "dft", "known_error": "In our tests of r²SCAN on nine mostly stiff crystals without moments, the gap's dE/d ln V was on average 1.0 eV from the measured one and its dE/dP 7 meV per GPa, though a soft crystal's error per GPa can be many times that, and those tests say nothing of a magnet's slopes."}, "notes": ["Its molecules, chains or layers are only weakly bound to one another, so the modulus, and any slope per GPa, is rough.", "The remaining notes are on the crystal's structure and ground state.", "r²SCAN binds monovalent Cu in oxides too weakly against divalent Cu and the metal, by about 0.1 eV for each Cu atom in our test against measurement. So it makes Cu₂O unstable against CuO and Cu, though the real one is stable.", "Without a U, the gap in r²SCAN+rVV10 of a compound with moments on an open d shell can be several times too narrow.", "r²SCAN+rVV10 can choose the wrong magnetic order, or give one to a crystal that really has none."], "caution": "Some of these results are doubtful; see the notes after them.", "values": {"gap_slope_with_pressure_meV_per_GPa": -7.9, "gap_slope_with_log_volume_eV": 0.19, "least_direct_gap_slope_with_log_volume_eV": 0.1, "log_moment_slope_with_log_volume": null, "hydrostatic_bulk_modulus_GPa": 23.9}, "structure": {"cell": {"a": 4.988, "b": 9.679, "c": 12.526, "alpha": 75.08, "beta": 76.29, "gamma": 82.07}, "sites": [["N", "2i", 0.2947, 0.5621, 0.3037], ["H", "2i", 0.0021, 0.4719, 0.1902], ["H", "2i", 0.0736, 0.3575, 0.0241], ["H", "2i", 0.1605, 0.0182, 0.1892], ["H", "2i", 0.2252, 0.2347, 0.8815], ["H", "2i", 0.2223, 0.1495, 0.7904], ["H", "2i", 0.2641, 0.3737, 0.5046], ["H", "2i", 0.2536, 0.4683, 0.9296], ["H", "2i", 0.3248, 0.7644, 0.9532], ["H", "2i", 0.3686, 0.7869, 0.0665], ["H", "2i", 0.3513, 0.0992, 0.0803], ["Cu", "2i", 0.454, 0.0124, 0.3844], ["Mg", "1a", 0, 0, 0], ["C", "2i", -0.0065, 0.4039, 0.274], ["C", "2i", 0.0038, 0.8524, 0.3908], ["C", "2i", 0.0184, 0.7661, 0.5076], ["C", "2i", 0.1415, 0.3504, 0.4516], ["C", "2i", 0.14, 0.436, 0.3444], ["C", "2i", 0.1621, 0.7137, 0.6898], ["C", "2i", 0.1781, 0.7982, 0.5773], ["C", "2i", 0.3034, 0.7431, 0.7736], ["O", "2i", 0.1622, 0.0695, 0.1109], ["O", "2i", 0.1842, 0.9405, 0.3337], ["O", "2i", 0.1948, 0.1636, 0.6486], ["O", "2i", 0.2373, 0.1381, 0.8687], ["O", "2i", 0.2178, 0.3676, 0.9559], ["O", "2i", 0.2749, 0.6591, 0.87], ["O", "2i", 0.2618, 0.6434, 0.2135], ["O", "2i", 0.3248, 0.8386, 0.9947], ["O", "2i", 0.3329, 0.9067, 0.5387], ["O", "2i", 0.4472, 0.8497, 0.7512], ["O", "2i", 0.4478, 0.5827, 0.3608]], "relaxed_in": "r²SCAN+rVV10", "starting_structure": "a measured one from the Crystallography Open Database"}, "ground_state": {"method": "r²SCAN+rVV10", "program": "dft", "energy_above_hull_meV_per_atom": 209, "band_gap_eV": 1.92, "magnetic_order": "antiferromagnetic"}, "notes_on_the_results": {"notes": ["With 2% less and more volume (steps of 0.02 in ln V), and the shape and atoms relaxed, in the same magnetic order, the pressure changes by +0.51 and −0.44 GPa, which is a bulk modulus of 23.9 GPa. Each 1% of volume changes a by 0.38%, b by 0.33% and c by 0.27%, and the angles too.", "The r²SCAN+rVV10 gap changes by −3 meV when squeezed and by +5 meV when stretched, so dE/d ln V is 0.19 eV and dE/dP is −7.9 meV per GPa.", "The least direct gap changes by −1 meV when squeezed and by +3 meV when stretched, so its dE/d ln V is 0.10 eV and its dE/dP is −4.3 meV per GPa. The two sides differ, so that slope is rough.", "The moments are too weak for a slope, at 0.032 μB per atom. From the squeezed cell to the stretched one, the integral of the spin density's size is 0.032, 0.032 and 0.032 μB per atom.", "A slope of under 1 eV in the volume is within the method's error, so even its sign is unsure.", "The remaining notes are on the crystal's structure and ground state.", "Its volume ends 6% smaller than in the measured structure from which it began. The calculation leaves out thermal and zero-point expansion."]}, "run_times": {"this_property": ["r²SCAN+rVV10 relaxation in a fixed cell, 11 runs (63 atoms, 84 k-points, spin-polarised): from 3.1 min (1 step) to 10 min (7 steps) on 16 vCPUs, summing to 72 min.", "r²SCAN+rVV10 single point with band energies, 3 runs (63 atoms, 84 k-points, bands at 51 k-points, spin-polarised): 2.4 to 2.7 min each on 16 vCPUs, summing to 7.7 min.", "Together these used 21 vCPU-hours."]}}